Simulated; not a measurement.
{"material": "amorphous Ge₄₆As₁₇Te₂₄Se₁₃", "nominal_atomic_percent": {"As": 17.0, "Ge": 46.0, "Se": 13.0, "Te": 24.0}, "how_its_cells_were_made": "A learned potential (a NEP) cooled 6 melts of about 100 atoms (starting temperature 1200 K) at 0.7 K/ps, under 0.3 GPa, and another, PET-MAD, annealed them. VASP, in r²SCAN+rVV10 without spin, then relaxed each glass's atoms and volume at 0 K. The melts were cooled under a load, which was chosen to bring six trial glasses near their measured densities. So fast a quench leaves more disorder than a real glass has, and the composition may really crystallise or unmix.", "cell": "Number 3 of 6. One cell's values scatter about the glass's.", "atoms_in_the_cell": {"As": 16, "Ge": 45, "Se": 13, "Te": 24}, "structure": {"method": "A learned potential's quench, last relaxed in r²SCAN+rVV10 by our DFT code.", "cubic_cell_side_angstrom": 13.879, "positions_angstrom": {"As": [[8.37, 4.87, 10.68], [6.04, 13.59, 4.77], [4.53, 4.8, 5.86], [0.44, 0.13, 3.08], [12.71, 12.24, 6.0], [8.74, 9.37, 9.43], [13.04, 4.41, 11.29], [5.98, 13.61, 13.07], [6.7, 6.44, 11.55], [2.3, 5.03, 4.79], [13.28, 7.37, 0.53], [11.72, 0.76, 0.75], [8.18, 12.37, 13.37], [5.79, 1.32, 1.11], [0.28, 11.49, 1.15], [11.15, 12.91, 2.38]], "Ge": [[6.77, 7.31, 3.25], [13.81, 11.61, 8.11], [8.25, 7.55, 13.15], [6.33, 0.58, 10.56], [9.68, 13.71, 6.58], [1.89, 3.87, 8.89], [7.75, 11.68, 10.17], [10.64, 0.57, 4.29], [12.78, 12.52, 11.2], [13.26, 9.69, 13.61], [8.48, 10.18, 3.27], [9.72, 5.73, 8.6], [7.35, 0.37, 2.79], [10.14, 4.19, 12.43], [1.24, 8.02, 10.54], [0.96, 12.29, 4.76], [9.0, 7.68, 5.21], [12.45, 9.88, 5.15], [12.97, 7.62, 9.21], [6.58, 8.47, 10.1], [3.61, 12.48, 12.5], [12.45, 4.22, 6.88], [3.3, 6.68, 3.26], [3.9, 0.9, 5.57], [3.78, 0.14, 1.82], [12.44, 5.67, 4.74], [3.03, 9.77, 9.66], [1.79, 7.34, 1.33], [3.13, 12.62, 9.91], [7.23, 0.44, 6.79], [9.84, 12.92, 9.03], [9.82, 0.38, 13.0], [8.25, 4.14, 5.62], [13.52, 5.21, 8.93], [3.98, 2.76, 7.36], [8.74, 12.37, 1.94], [12.85, 1.67, 4.35], [4.65, 5.76, 13.38], [3.73, 6.39, 7.56], [13.65, 13.38, 13.45], [6.98, 2.88, 11.42], [2.63, 11.04, 0.46], [9.73, 8.84, 11.62], [6.36, 11.11, 5.6], [0.41, 6.34, 12.35]], "Se": [[3.99, 1.07, 9.99], [2.79, 12.77, 6.29], [3.88, 11.72, 2.46], [0.56, 10.17, 11.6], [0.69, 13.44, 9.55], [3.23, 8.75, 0.02], [4.69, 8.42, 4.13], [9.97, 5.56, 4.28], [6.53, 2.52, 7.78], [8.47, 2.4, 13.39], [4.96, 3.46, 12.54], [1.56, 9.97, 7.64], [11.38, 7.16, 11.11]], "Te": [[0.05, 2.06, 6.67], [11.54, 7.98, 6.87], [11.04, 9.28, 3.01], [10.06, 3.18, 7.46], [2.04, 4.95, 0.13], [9.57, 5.82, 0.6], [1.06, 2.65, 11.09], [6.01, 12.3, 8.1], [7.54, 6.44, 7.22], [5.64, 10.31, 11.7], [11.0, 0.86, 10.62], [1.37, 6.81, 6.52], [9.05, 11.18, 5.96], [12.95, 3.75, 2.85], [11.55, 10.86, 9.17], [3.69, 5.51, 9.97], [2.5, 1.77, 3.47], [0.99, 9.73, 4.07], [4.95, 8.73, 7.97], [6.98, 8.95, 1.06], [9.0, 2.34, 3.26], [2.3, 0.74, 13.63], [10.84, 10.62, 13.2], [5.22, 5.18, 2.22]]}}, "density": {"method": "The volume that VASP's r²SCAN+rVV10 gave after the learned potential's quench.", "known_error": "It was about 4% under the measured density in 32 chalcogenide glasses and films.", "g_per_cm3": 5.31}, "thermal_conductivity": {"method": "Calculated by the harmonic theory of Allen and Feldman, in r²SCAN+rVV10 without spin, by our plane-wave PAW DFT code. That relaxed the cell's atoms again at its volume, to 0.003 eV/Å, and found its force constants by perturbation theory, at 300 eV and Γ. They were interpolated to 4×4×4 wavevectors. The long-ranged forces of the Born charges are left out in this cell, where the filled and empty levels at that k-point, which may be a defect's, lie within 0.5 eV, and the levels there are smeared by 0.05 eV. A mode's diffusivity sums its couplings to the others by the heat flux, and we gave that sum's delta function a Gaussian's standard deviation of 0.4 meV, which is four spacings of the lower half of the modes. The modes have Bose–Einstein statistics, and the structure is frozen at every temperature. Anharmonicity, the long free paths of sound waves, any electrons' heat and a film's interfaces are left out.", "known_error": "It usually reads low, and it failed its check on changes. For about 35 chalcogenide glasses and films at room temperature, it gave a median of about 0.75 of the measured value, and 0.6 to 1.15 for eight in ten. Most bulk selenides read about 0.7, as did Ge₂Sb₂Te₅, the best-measured film, while one laboratory's films and two Te-rich glasses mostly read high. It followed the changes among bulk Ge–Ga–Se glasses, but among like tellurides it did worse than assuming none. Other temperatures are unchecked, and many such glasses soften or crystallise below 600 K.", "at_300_k_w_per_m_k": 0.188, "along_x_y_and_z_at_300_k_w_per_m_k": [0.207, 0.169, 0.186], "by_temperature_w_per_m_k": {"100 K": 0.17, "150 K": 0.18, "200 K": 0.184, "250 K": 0.187, "300 K": 0.188, "400 K": 0.189, "500 K": 0.189, "600 K": 0.19}}, "run_times": ["r²SCAN+rVV10 relaxation, perturbation theory and Allen–Feldman sums in our DFT code (98 atoms): 816 s on 16 vCPUs (AMD EPYC)."]}